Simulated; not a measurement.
{"formula": "CuGaS2", "space_group": "I-42d", "property": "the optical frequencies, with the atoms that move in each", "method": {"name": "lattice dynamics at Γ, starting from the crystal as relaxed in r²SCANh", "program": "our DFT code", "run_in": "r²SCANh", "as_run": ["Our DFT code calculated the vibrations at Γ by perturbation theory in r²SCANh, for the relaxed crystal. The force constants come from a coarser k-mesh than usual, and are corrected by the change that r²SCAN shows between the two."], "in_general": "The harmonic frequencies at the zone centre of the primitive cell are calculated in the ground state's own method and magnetic order, for a metal or an insulator. They leave out the longitudinal shift, anharmonicity and the rest of the zone, so they can't show that a crystal is stable. Against 15 or more crystals' measurements, r²SCAN's and HSE06's highest frequency was typically 2 or 3% off, more if soft. Our DFT code gives the force constants, or VASP the forces on displaced atoms, from which our own scripts take them. The scripts impose the crystal's symmetry and the acoustic sum rule, and find the modes."}, "notes": ["Our DFT code calculated the vibrations at Γ by perturbation theory in r²SCANh, for the relaxed crystal. The force constants come from a coarser k-mesh than usual, and are corrected by the change that r²SCAN shows between the two."], "values": {"lowest_optical_vibration_at_Γ_in_cm⁻¹": 83, "highest_vibration_at_Γ_without_the_longitudinal_shift_in_cm⁻¹": 368}, "structure": {"cell": {"a": 5.324, "c": 10.495}, "sites": [["Cu", "4a", 0, 0, 0], ["Ga", "4b", 0, 0, 0.5], ["S", "8d", 0.2527, 0.25, 0.125]], "relaxed_in": "r²SCANh", "starting_structure": "a measured one from the Crystallography Open Database"}, "notes_on_the_results": {"notes": ["Optical vibrations at Γ in cm⁻¹, each with the element that has the largest share of its kinetic energy: 83 (×2, 77% Cu), 102 (52% Cu), 105 (80% Cu), 122 (×2, 53% Ga), 169 (×2, 46% Ga), 202 (69% Ga), 254 (74% S), 266 (×2, 80% S), 295 (100% S), 315 (100% S), 332 (×2, 66% S), 360 (81% S), 360 (100% S), 362 (×2, 82% S), 368 (83% S). In a polar crystal these are the transverse frequencies.", "Each element's frequency in cm⁻¹, if one of its atoms moved in every primitive cell, all in step, with the other atoms held, as a root mean square over sites and directions: Cu 130, Ga 207 and S 299. The root mean square of all the frequencies at Γ, with the three acoustic ones as zero, is 244 cm⁻¹."]}, "run_times": {"this_calculation": ["Our DFT code, r²SCANh DFPT Γ-point phonons with their ground state (8 atoms, 32 k-points): 4.2 min on 16 vCPUs (Intel Xeon).", "Our DFT code, r²SCAN DFPT Γ-point phonons with their ground state (8 atoms, 32 k-points): 1.8 min on 4 vCPUs (Intel Xeon).", "Our DFT code, r²SCAN DFPT Γ-point phonons with their ground state (8 atoms, 147 k-points): 56 s on 16 vCPUs (AMD EPYC).", "Together these used 88 vCPU-minutes."]}}